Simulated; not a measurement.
{"formula": "CaLuAgS3", "space_group": "C2/m", "property": "effective masses", "method": {"name": "r²SCAN without spin–orbit coupling or phonons, as the bare bands' conductivity masses, averaged over each edge's carriers at 300 K", "program": "The DFT code and BoltzTraP2 26.3.1", "known_error": "In our tests against HSE06 with spin–orbit coupling, r²SCAN's mean masses were 8% off for the electrons of 12 semiconductors and 13% off for the holes of nine, which were mostly too light."}, "notes": ["A carrier's mass is the harmonic mean over directions.", "The distance to the next band is the least at one k-point, among the states within 0.1 eV of the edge.", "Coordinates of k are in the reciprocal axes of the conventional cell.", "The remaining notes are on the crystal's structure and ground state.", "r²SCAN puts Cu's and Ag's filled d levels too high, so such a compound's gap is typically 0.6 to 1.1 eV too narrow, and can close."], "values": {"electron_mass_mₑ": 0.43, "electron_masses_by_direction_mₑ": {"along b": 0.34, "along c": 0.34, "normal to the bc plane": 1.0}, "electron_density_of_states_mass_mₑ": 0.48, "effective_density_of_conduction_states_at_300_K_per_cm3": 8.3e+18, "conduction_bottom_at": "zone-boundary point k = (1, 0, 0)", "distance_to_the_next_conduction_band_eV": 0.82, "hole_mass_mₑ": 0.6, "hole_masses_by_direction_mₑ": {"along b": 0.29, "along c": 0.68, "normal to the bc plane": 17}, "hole_density_of_states_mass_mₑ": 1.1, "effective_density_of_valence_states_at_300_K_per_cm3": 3e+19, "valence_top_at": "Γ", "distance_to_the_next_valence_band_eV": 0.68}, "structure": {"cell": {"a": 16.907, "b": 3.833, "c": 8.185, "beta": 103.85}, "sites": [["Ag", "4i", 0.0245, 0, 0.7153], ["Ca", "4i", 0.3678, 0, 0.9279], ["Lu", "4i", 0.3344, 0, 0.411], ["S", "2a", 0, 0, 0], ["S", "2d", 0, 0.5, 0.5], ["S", "4i", 0.1716, 0, 0.3588], ["S", "4i", 0.1842, 0, 0.8262]], "relaxed_in": "r²SCAN", "starting_structure": "a calculated one from the Open Quantum Materials Database"}, "ground_state": {"method": "r²SCAN", "program": "dft", "energy_above_hull_meV_per_atom": 43, "magnetic_order": "none"}, "run_times": {"this_property": ["r²SCAN single point with band energies (12 atoms, 36 k-points, bands at 60 k-points): 49 s on 4 vCPUs (Intel Xeon).", "r²SCAN single point with band energies, 5 runs (12 atoms, 36 k-points): from 11 s (bands at 258 k-points) to 29 s (bands at 126 k-points) on 16 vCPUs, summing to 87 s.", "BoltzTraP2, band interpolation and Boltzmann transport (12 atoms, 2 bands, 668 irreducible k-points): 21 s on 4 vCPUs (Intel Xeon).", "Together these used 28 vCPU-minutes."]}}